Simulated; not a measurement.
{"formula": "CdSnAs2", "space_group": "I-42d", "property": "sound speeds, the Debye temperature, and rough estimates of the thermal conductivity", "method": {"name": "Christoffel's equation for sound, starting from the crystal as relaxed in RPBE", "program": "dft", "run_in": "RPBE", "by_quantity": ["Debye temperature, longitudinal speed of sound, transverse speed of sound: RPBE, from the elastic constants"], "in_general": "The elastic constants, from strained cells in the ground state's own method, give the speeds and the Debye temperature. Cahill's model gives the conductivity of a glass, and Slack's formula a rough one for the crystal, with no scattering calculated and the anharmonicity guessed from Poisson's ratio. In our test on 51 measured crystals, with r²SCAN's elastic constants, Slack's was typically off by a factor of 2.6, either way. The ground state's own program gives the stresses. Our own scripts fit the elastic constants to them, and apply the published formulas."}, "structure": {"cell": {"a": 6.291, "c": 12.312}, "sites": [["Cd", "4a", 0, 0, 0], ["Sn", "4b", 0, 0, 0.5], ["As", "8d", 0.2547, 0.25, 0.125]], "relaxed_in": "RPBE", "starting_structure": "a calculated one from the Materials Project"}, "values": {"longitudinal_sound_speed_of_a_polycrystal_in_km/s": 3.71, "shear_sound_speed_of_a_polycrystal_in_km/s": 2.06, "Debye_mean_of_the_sound_speeds_in_km/s": 2.28, "highest_sound_speed_in_any_direction_in_km/s": 3.95, "lowest_sound_speed_in_any_direction_in_km/s": 1.66, "acoustic_impedance_of_a_polycrystal_in_MRayl": 19.3, "Debye_temperature_from_the_elastic_constants_in_K": 217, "least_lattice_thermal_conductivity_at_300_K_by_Cahill's_model_in_W/(m_K)": 0.43, "lattice_thermal_conductivity_at_300_K_by_Slack's_formula_in_W/(m_K)": 3.0}, "notes_on_the_results": {"notes": ["Sound, from the elastic constants by the DFT code's RPBE: in a polycrystal 3.71 km/s lengthwise and 2.06 in shear, from a bulk modulus of 42.1 GPa, a shear modulus of 22.1 GPa and a density of 5.19 g/cm³. Its acoustic impedance is 19.3 MRayl.", "The three waves' speeds in km/s are 3.45, 2.39 and 2.35 along a; 3.41, 2.39 and 2.39 along c. Over all directions they range from 1.66 to 3.95.", "Debye temperature: 217 K, from a mean speed of 2.28 km/s, which is over the single crystal's directions and weights the slowest waves most.", "Cahill's model gives 0.43 W/(m K) at 300 K for the conductivity that its lattice would have as a glass, which is roughly the least that it could have.", "Slack's formula gives 3 W/(m K) at 300 K, for 8 atoms in the primitive cell and a Grüneisen parameter of 1.64, which is only guessed from Poisson's ratio, 0.28. No scattering of phonons was calculated."]}, "run_times": {"this_calculation": ["RPBE relaxation in a fixed cell for the elastic constants, 4 runs (8 atoms, 11×11×11 k-mesh, 5 steps): 54 s to 1.8 min each on 16 vCPUs (AMD EPYC), summing to 5.2 min."]}}